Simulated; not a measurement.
{"formula": "K3Be2F8", "space_group": "R-3m", "property": "magnetic ground state among collinear orders", "method": {"name": "r²SCAN", "program": "dft", "known_error": "On oxides and halides that come out as metals without a U in our tests, it told rightly whether a magnet has a net moment or is an antiferromagnet in 25 of 44, and gave moments to 32 of 38 that have no magnetic order. Its competing phases and elements may have used any of our builds. Put on one zero, their energies agreed within 0.13 meV per atom in nine of ten, but about one magnetic run in fifty ended in another state."}, "notes": ["The moments are spins alone, and a site's is that within a sphere whose radius is about 0.4 of its atom's shortest bond.", "A label such as F1 counts that element's sites, in the structure's order.", "r²SCAN can give a metal moments that are too large, or that the real one lacks, and can choose the wrong order."], "caution": "Some of these results are doubtful; see the notes after them.", "structure": {"cell": {"a": 5.538, "c": 20.414}, "sites": [["K", "3a", 0, 0, 0], ["K", "6c", 0, 0, 0.2055], ["Be", "6c", 0, 0, 0.4111], ["F", "6c", 0, 0, 0.3351], ["F", "18h", 0.1525, 0.8475, 0.5652]], "relaxed_in": "r²SCAN", "starting_structure": "a calculated one from the Alexandria database"}, "values": {"magnetic_order": "ferromagnetic", "kind_of_order_is_decided_in_this_method": false, "net_moment_μB_per_formula_unit": 1.0, "magnetisation_T": 0.064, "site_moments_μB": {"F1": 0.16, "F2": 0.09}, "spin_polarisation_at_fermi_level_percent": -100, "whole_band_gap_of_the_insulating_spin_eV": 8.79, "list_of_orders": [{"order": "parallel spins", "energy_meV_per_magnetic_atom": 0}, {"order": "spins opposed in 1/3 of the F1–F1 pairs at 3.20 Å and none at 6.73 Å", "energy_meV_per_magnetic_atom": 1.3}, {"order": "spins opposed in 2/3 of the F1–F1 pairs at 3.20 Å and none at 6.73 Å", "energy_meV_per_magnetic_atom": 1.5}, {"order": "spins opposed in none of the F1–F1 pairs at 3.20 Å and half at 6.73 Å", "energy_meV_per_magnetic_atom": 2.3}]}, "ground_state": {"method": "r²SCAN", "program": "dft", "energy_above_hull_meV_per_atom": 48}, "notes_on_the_results": {"notes": ["By their coarse meshes of k-points, the list's energies can be several meV off.", "The polarisation is averaged over about 0.1 eV, and is negative since it favours the minority spin.", "The magnetic order is undecided, since the lowest states are too close to rank with confidence. One of them has opposed spins and no net moment, and the values are for another.", "No state is clearly lower than this one, of those found from ten collinear starts. The list's distances and energies, per F, are from rougher runs with fewer k-points, on the structure relaxed from parallel spins. With the full k-points, and relaxed only where that promised a gain, the best other state lies 1.3 meV per F higher. The list leaves out further states, from +4.5 up. One rougher run, whose opposed spins are slight within the atomic spheres, ended 2.5 meV per F above parallel spins, and isn't counted among the other states.", "It is a half-metal, with its gap in the majority spin. The crystal's carriers and moments are those of holes in its anions' p bands. A functional without exact exchange spreads such holes too far, and so can a hybrid on the same symmetric structure. A real crystal would probably trap them, on single anions or in bonds between two, and not be a magnetic metal."]}}